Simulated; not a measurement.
{"formula": "CuMnInTe3", "space_group": "Cm", "property": "magnetocrystalline anisotropy and orbital moments", "method": {"name": "r²SCAN with spin–orbit coupling, in the projected form, by second variation", "program": "dft", "known_error": "On insulators with first-row d³ or high-spin d⁵ ions in our tests, it missed the measured anisotropy by up to 0.35 meV per magnetic atom. On eight of those in the DFT code, second variation missed by up to 0.13 meV, which was half of that crystal's measured value, and gave the wrong sign for one with a tiny anisotropy. r²SCAN has no unique form for spins that can tilt. On 60 random magnets with small cells, in the DFT code but with older PAW data and coarser k-meshes, the spin–orbit part in its multicollinear form, which we trust less, differed from the projected form's by a median of 21%, and had the other sign for 6. In the projected form, second variation came within 10% of self-consistent runs for 56 of the 58 of those that had both."}, "notes": ["In the calculated order, spins are opposed in all of the Mn–Mn pairs at 4.40 Å and in none at 6.22 Å. The real crystal's pattern can be another.", "The anisotropy is for 0 K, and includes the dipolar energy. We haven't tested the orbital moments against measurements.", "The remaining notes are on the crystal's structure and ground state.", "Without a U, the gap in r²SCAN+rVV10 of a compound with moments on an open d shell can be several times too narrow.", "r²SCAN+rVV10 can choose the wrong magnetic order, or give one to a crystal that really has none."], "values": {"anisotropy_constant_MJ_per_m3": 0.14, "anisotropy_energy_meV_per_magnetic_atom": 0.16, "easy_axis": "[0.75 −0.02 1]", "hard_axis": "[0.01 1 −0.04]", "direction_is_clear_of_the_known_error": false, "orbital_moments_μB": {"spins along [0.75 −0.02 1]": {"Mn": 0.03}, "spins along [−0.08 0.11 1]": {"Mn": 0.025}}}, "structure": {"cell": {"a": 14.604, "b": 4.397, "c": 6.221, "beta": 115.18}, "sites": [["Cu", "2a", 0, 0, 0], ["Mn", "2a", 0.3388, 0, 0.3271], ["In", "2a", 0.6647, 0, 0.6404], ["Te", "2a", 0.161, 0, 0.924], ["Te", "2a", 0.4959, 0, 0.2074], ["Te", "2a", 0.8464, 0, 0.5891]], "relaxed_in": "r²SCAN+rVV10", "starting_structure": "a calculated one from the Materials Project"}, "ground_state": {"method": "r²SCAN+rVV10", "program": "dft", "energy_above_hull_meV_per_atom": 24, "magnetic_order": "antiferromagnetic"}, "notes_on_the_results": {"notes": ["Spin–orbit coupling is added to the collinear state by second variation. In r²SCAN the spin moments within atomic spheres are Mn ±4.31 μB. Without spin–orbit coupling, and on a rough k-mesh, the gap is about 1.1 eV.", "The easiest direction comes out as [0.75 −0.02 1]. Spins along [−0.08 0.11 1] cost 0.161 meV per magnetic atom more, and along [0.01 1 −0.04], the hardest, 0.239. The barrier between the first two is K = 0.142 MJ/m³, to within about 0.009 from the k-points and their smearing. In our tests on insulators semilocal functionals have missed by as much as this K, so which direction is easiest is in some doubt. The order has less symmetry than the crystal, and this is for the domain whose spins are reversed by the shortest step along [1 −1 0] and kept by that along [110].", "In meV per magnetic atom, the energy along [−0.08 0.11 1] less that along [0.75 −0.02 1] is made of +0.165 from spin–orbit coupling in second variation and −0.004 from the dipolar fields between the atoms (without a sample's shape). Half the change in each element's spin–orbit energy is Cu −0.001, Mn +0.094, In +0.017, Te +0.050. That splits what two elements cause together equally between them, and would add up to the first part if second order were exact.", "Orbital moments are means over a site's atoms, projected on orthogonalised (Löwdin) atomic orbitals, in second variation, and positive where parallel to the atom's spin.", "The dipolar part is summed over the spin density of the run without spin–orbit coupling. It leaves out each atom's field on itself, taking an atom to be all the points that lie nearest to it. With touching spheres as the atoms, it would be −0.003 meV per magnetic atom, in place of −0.004.", "In its projected form, r²SCAN sees the spin density only along the direction that is being tested, so a tilt of the spins away from that direction has no exchange field.", "The finest k-mesh has 288 points, with a smearing of 0.05 eV. The directions are compared by their free energies at that smearing. The PAW data and the cutoff, of 528 eV, are the defaults of the DFT code."]}, "run_times": {"this_property": ["r²SCAN single point (12 atoms, 36 k-points, spin-polarised): 18 s on 8 vCPUs (Intel Xeon).", "NumPy and SciPy, dipolar sum over the spin density: 6 s on 8 vCPUs (Intel Xeon).", "r²SCAN single point with force-theorem magnetic anisotropy, continued from the converged state (12 atoms, 36 k-points, 288-point k-mesh for the non-self-consistent bands, spin-polarised): 5.0 min on 8 vCPUs (Intel Xeon).", "Together these used 43 vCPU-minutes."]}}